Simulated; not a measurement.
{"title": "CH₂F₂ breaking its C–F bond, on bare Ge(100), with buckled dimers (p(2×2))", "sort": "an etchant's dissociation", "process": "chemical etching, by neutral molecules or atoms in a vacuum, with no ions, light or solvent", "equation": "the surface + CH₂F₂(g) → CH₂F (on 1 Ge) + F (on 1 Ge)", "notation": "A star marks an atom that is bound to the rest of the solid, a dot a dangling bond, and (g) one molecule or atom in the gas.", "surface": "bare Ge(100), with buckled dimers (p(2×2)).", "molecules": ["CH₂F₂, difluoromethane"], "series": [{"series": "A molecule breaks one of its bonds on a bare surface (the surface: bare Ge(100), with buckled dimers (p(2×2)))", "what_changes": "the etchant", "here": "CH₂F₂"}, {"series": "A molecule breaks one of its bonds on a bare surface (the etchant: CH₂F₂)", "what_changes": "the surface and its site", "here": "bare Ge(100), with buckled dimers (p(2×2))"}], "method": {"slab": "The slab was cut from the bulk crystal, with 7 atomic layers and an H-capped back. The lowest 2 layers and their H are held. For this record DFT relaxed all but the 32 held atoms of the slab's 72 (Ge₅₆H₁₆), in a periodic cell of 11.31 by 11.31 Å at 90° (1.28 nm²) that is 25 Å high. The cell's sides and the held atoms' places were set beforehand, with our DFT code, another plane-wave PAW code.", "dft": "Plane-wave PAW DFT in VASP 6.6.1, with a cutoff of 500 eV, a 2×2 mesh of k-points shifted from Γ by 0.5 and 0.5 of a step, Gaussian smearing of 0.01 eV and a dipole correction. Each gas is one molecule in a box, at the same cutoff. The PAW datasets are VASP's C_GW_new, F_GW_new, Ge_GW, Ge_d and H_GW, whose projectors are applied in real space on slabs. Of an element's two, the one with the d shell as valence is for its atoms in the bonds that the search named, those that leave, those bound to N, O or F before the step, and a gas's. Structures were converged on r²SCAN+rVV10's own forces, to 0.03 eV/Å unless a doubt says otherwise, by our optimiser, in which a learned potential only chooses the next point. Each energy is then a single point from a fresh start, with its total moment held at a whole number. Where a closed shell on a slab had orbitals that polarise easily, or a narrow gap, a start with opposed moments was tried too, and a triplet if that won, if the gap was narrow or, in r²SCAN+rVV10, if one atom had filled and empty levels close together. A molecule with a small gap was tried at other total moments. Other methods began from r²SCAN+rVV10's moments, and on a slab kept an open shell's total. The lowest state is given, and that search can miss a lower one. The values in HSE06-D3(BJ), rev-vdW-DF2 and RPBE are such single points on r²SCAN+rVV10's structures, and not those methods' own minima or saddles. RPBE has no dispersion term, so can put a state that dispersion binds, as it does a large adsorbed molecule, far too high. Short launches in RPBE start each run, seed its spins, and print the charges of r²SCAN+rVV10's orbitals, which they then hold still. Their energies and forces, of which VASP can warn, aren't used. HSE06's exact exchange is on VASP's coarser grid (PRECFOCK = Fast), which by an estimate puts about 1% of such cases off by 0.02 to 0.05 eV, or over 10% of a small value.", "search": "Paths were searched with the potential PET-MAD (PET-MAD-S 1.6, learned from r²SCAN without spin), with D3(BJ) added. From 8 choices of reacting atoms it relaxed 112 poses with the bonds half made, tried to climb from 16 of them to saddles, and drove the bonds from 10 other starts, and found 20 paths, repeats included. The choices were of these sorts: with only F drawn to Ge; with F drawn to Ge and C to Ge. 3 of the lowest paths were then tried in DFT. The record gives one that runs downhill from the gas if there is one, and otherwise the lowest, preferring those without side reactions. Each saddle has a negative curvature in DFT, and was followed down on both sides. A lower path, or another reaction altogether, may exist. Any barrier between the gas and the path's start wasn't searched for in DFT. Beside those counts, a second search from 40 new starts, with another learned potential, offered DFT no further path. The lowest product was sought from poses of the whole gas, and then by 186 relaxations in another learned potential, with the fragments set down at random sites or as in like cases' products. DFT relaxed 4 of the forms that those searches gave. The times that are listed leave out those searches' runs on the potentials.", "zero_point_terms": "They are harmonic, from the vibrations of 9 atoms at and around the reacting bonds, with all the others held. DFT's are from central differences of 0.03 Å, which soften the turning of an X–H, so that a free H₂'s or HF's reads up to about 200i cm⁻¹. "}, "known_errors": ["This sort of step hasn't been checked against measurements. Where 17 saddles from the same search were set against experiments, mostly for small molecules on silicon and metals, r²SCAN+rVV10's energy from the gas was off by 0.38 eV on average (70% of their mean size), and too low in 16. These checks, and any counts of repeated searches, are from calculations in our DFT code, another code. The quickest 26 of 28 steps that were searched afresh in both codes had the same sort of outcome, though in one a search found only a part of the path. Their r²SCAN+rVV10 barriers and other energies differed by a mean 0.018 eV (under 2%), and by at most 0.05 eV but for two reaction energies (0.13 and 0.28 eV), whose searches probably found different products. The other 2 weren't compared.", "In a random 44 steps with a whole barrier, a harder search from another seed moved that by a mean 0.04 eV (3%), and lowered no highest saddle by over 0.05 eV, but in two it found only a barrier 0.3 or 0.5 eV (5 or 48%) higher. Of eight with a partial or stray path, it lowered one by 1.05 eV (75% of those barriers' mean). Of 11 with no barrier, it gave a saddle in one. ", "Energies are electronic ones, extrapolated to no smearing, with no zero-point, thermal or entropy terms and no spin–orbit coupling. They hold for this slab and coverage, and the slab's size wasn't varied for this case.", "The usual search tries only some starts, at nearby pairs of sites, so for a dissociation it can miss a much easier route, such as an attack from another side or by a farther atom."], "doubts": ["The p(2×2) buckling stands in for the real face's closely related c(4×2)."], "reacting_bonds": {"mechanism_searched": "One C–F bond parts. The halves were drawn towards open atoms of the surface, but are free to end anywhere, or to part further.", "site_and_mechanism": "with only F drawn to Ge", "bonds_to_break": ["F76–C73"], "pairs_that_the_search_drew_together": ["Ge49–F76"]}, "outcome": "One saddle was found on the path. The lowest product found with no other bond of the gas parted is another form of CH₂F (on 1 Ge) + F (on 1 Ge).", "values": [{"quantity": "barrier", "definition": "The energy of the saddle less that of the adsorbed complex. The path itself starts 0.04 eV above the latter, and no barrier between those two was calculated.", "eV": {"r²SCAN+rVV10": 0.7, "HSE06-D3(BJ)": 0.93, "rev-vdW-DF2": 0.7, "RPBE": 0.82}, "agreement": "The slab's 3 methods with dispersion span 0.23 eV, or 33% of r²SCAN+rVV10's value.", "zero_point_term_to_add_eV": {"r²SCAN+rVV10": -0.07}}, {"quantity": "saddle's energy from the gas", "definition": "The energy of the saddle less that of the reactants apart. It's negative where the saddle lies below the gas's level.", "eV": {"r²SCAN+rVV10": 0.36, "HSE06-D3(BJ)": 0.66, "rev-vdW-DF2": 0.45, "RPBE": 1.0}, "agreement": "The slab's 3 methods with dispersion agree on the sign, and span 0.30 eV, or 83% of r²SCAN+rVV10's value. RPBE, without dispersion, has the same sign as r²SCAN+rVV10.", "zero_point_term_to_add_eV": {"r²SCAN+rVV10": -0.05}}, {"quantity": "reverse barrier", "definition": "The energy of the saddle less that of the path's end.", "eV": {"r²SCAN+rVV10": 2.04, "HSE06-D3(BJ)": 2.15, "rev-vdW-DF2": 1.81, "RPBE": 2.02}, "agreement": "The slab's 3 methods with dispersion span 0.34 eV, or 17% of r²SCAN+rVV10's value.", "zero_point_term_to_add_eV": {"r²SCAN+rVV10": -0.01}}, {"quantity": "largest rise", "definition": "Each method's own largest rise from one state to a later one, between the reactants and the products, among the states that it calculated. In r²SCAN+rVV10 it's from the adsorbed complex to the saddle.", "eV": {"r²SCAN+rVV10": 0.7, "HSE06-D3(BJ)": 0.93, "rev-vdW-DF2": 0.7, "RPBE": 1.0}, "agreement": "The slab's 3 methods with dispersion span 0.23 eV, or 33% of r²SCAN+rVV10's value.", "zero_point_term_to_add_eV": {"r²SCAN+rVV10": -0.07}}, {"quantity": "adsorption energy", "definition": "The energy of the adsorbed complex less that of the reactants apart. It's negative where the gas binds, before it reacts. Only places near the reacting sites were searched.", "eV": {"r²SCAN+rVV10": -0.33, "HSE06-D3(BJ)": -0.28, "rev-vdW-DF2": -0.26, "RPBE": 0.17}, "agreement": "The slab's 3 methods with dispersion agree on the sign, and span 0.07 eV, or 21% of r²SCAN+rVV10's value. RPBE, without dispersion, has the opposite sign to r²SCAN+rVV10.", "zero_point_term_to_add_eV": {"r²SCAN+rVV10": 0.02}}, {"quantity": "reaction energy", "definition": "The energy of the path's end less that of the reactants apart. It's negative where the step releases energy. The product is the minimum in which this path ends, and may not be the lowest.", "eV": {"r²SCAN+rVV10": -1.67, "HSE06-D3(BJ)": -1.5, "rev-vdW-DF2": -1.37, "RPBE": -1.02}, "agreement": "The slab's 3 methods with dispersion agree on the sign, and span 0.30 eV, or 18% of r²SCAN+rVV10's value. RPBE, without dispersion, has the same sign as r²SCAN+rVV10.", "zero_point_term_to_add_eV": {"r²SCAN+rVV10": -0.03}}, {"quantity": "reaction energy to the lowest product found", "definition": "The energy of the same bond's splitting, to the lowest product of a separate search over sites and conformers, which a learned potential proposed and DFT relaxed. No path to that product was calculated. This case's series take this value. In it C73 is bonded to H75, H74, F77 and Ge53; F76 is bonded to Ge50.", "eV": {"r²SCAN+rVV10": -1.92, "HSE06-D3(BJ)": -1.79, "rev-vdW-DF2": -1.59, "RPBE": -1.22}, "agreement": "The slab's 3 methods with dispersion agree on the sign, and span 0.33 eV, or 17% of r²SCAN+rVV10's value. RPBE, without dispersion, has the same sign as r²SCAN+rVV10."}], "rate_constants": {"about": "log₁₀ of rates in s⁻¹ over one saddle at one site, by harmonic transition-state theory. Each takes its method's energies, and r²SCAN+rVV10's quantum vibrations of the atoms that the zero-point terms cover, with those under 50 cm⁻¹ raised to that. The spread is that of the methods with dispersion. It isn't the whole error, since tunnelling, other paths, anharmonic motion and the other atoms' entropy are left out. None is given where a barrier is too low for the theory, or from a molecule that the method binds by under 3kT. They haven't been checked against measurements, and aren't rates of growth or etching.", "tables": [{"of": "From the gas over the saddle. It's for a free site and an ideal gas at 1 Torr, and holds while adsorbed molecules mostly desorb again. None is given where they would mostly fill the site.", "rates": [{"celsius": 25, "log10_per_second": {"r²SCAN+rVV10": -4.2, "HSE06-D3(BJ)": -9.2, "rev-vdW-DF2": -5.7, "RPBE": -15.0}, "spread_in_decades": 5.0}, {"celsius": 250, "log10_per_second": {"r²SCAN+rVV10": -1.5, "HSE06-D3(BJ)": -4.4, "rev-vdW-DF2": -2.3, "RPBE": -7.6}, "spread_in_decades": 2.9}, {"celsius": 600, "log10_per_second": {"r²SCAN+rVV10": 0.2, "HSE06-D3(BJ)": -1.5, "rev-vdW-DF2": -0.3, "RPBE": -3.5}, "spread_in_decades": 1.7}]}, {"of": "From the adsorbed complex over the saddle. The molecule can desorb instead, so this doesn't rank gases by how readily they react.", "rates": [{"celsius": 25, "log10_per_second": {"r²SCAN+rVV10": 1.2, "HSE06-D3(BJ)": -2.8, "rev-vdW-DF2": 1.0, "RPBE": null}, "spread_in_decades": 4.0}, {"celsius": 250, "log10_per_second": {"r²SCAN+rVV10": 5.9, "HSE06-D3(BJ)": 3.6, "rev-vdW-DF2": 5.8, "RPBE": null}, "spread_in_decades": 2.3}, {"celsius": 600, "log10_per_second": {"r²SCAN+rVV10": 8.4, "HSE06-D3(BJ)": 7.1, "rev-vdW-DF2": 8.4, "RPBE": null}, "spread_in_decades": 1.3}]}, {"of": "Backwards from the path's end over the saddle. ", "rates": [{"celsius": 25, "log10_per_second": {"r²SCAN+rVV10": -21.8, "HSE06-D3(BJ)": -23.8, "rev-vdW-DF2": -18.1, "RPBE": -21.5}, "spread_in_decades": 5.7}, {"celsius": 250, "log10_per_second": {"r²SCAN+rVV10": -7.0, "HSE06-D3(BJ)": -8.1, "rev-vdW-DF2": -4.9, "RPBE": -6.8}, "spread_in_decades": 3.2}, {"celsius": 600, "log10_per_second": {"r²SCAN+rVV10": 0.9, "HSE06-D3(BJ)": 0.2, "rev-vdW-DF2": 2.2, "RPBE": 1.0}, "spread_in_decades": 2.0}]}]}, "states": {"about": "All of these are r²SCAN+rVV10's, unless a key names another method. An atom's number is its place in the cell, and a bonded neighbour is any atom within about 1.3 times the sum of the covalent radii, which at a saddle can be a mere contact. Energies count from the surface before the step, with any arriving gas far away. An imaginary wavenumber is from DFT's curvature along a direction that the optimiser's model gave, so its size is roughly a lower limit. Stiff vibrations are the harmonic ones above 1300 cm⁻¹, of the atoms around the reacting bonds alone. A slab's gap and edges are those of the whole thin slab at its k-points, surface states and underside included, so they aren't the material's own. Those points omit Γ, so they can overstate even the slab's gap, and serve only to compare states. Where a molecule has no bound empty level, its LUMO is a state of its box. The dipole is the whole cell's, and is positive where its positive end is on top. Bader's charges are left out where their basins were doubtful, and on a slab with covalent bonds between like atoms, where their signs can mislead. Hirshfeld's are on another scale, and are usually several times smaller. ", "in_order": [{"state": "the surface before the step", "is": "a minimum", "bonded_neighbours_Å": {"Ge49": "Ge41 2.44, Ge42 2.44, Ge52 2.53"}, "hirshfeld_charges_e": {"Ge49": 0.09}, "gap_eV": {"r²SCAN+rVV10": 0.41, "HSE06-D3(BJ)": 0.75}, "band_edges_from_the_vacuum_eV": {"r²SCAN+rVV10": {"highest_filled": -4.99, "lowest_empty": -4.58}, "HSE06-D3(BJ)": {"highest_filled": -5.08, "lowest_empty": -4.33}}, "dipole_e_Å": -0.16}, {"state": "the arriving gas", "is": "a molecule of CH₂F₂", "lengths_Å": {"F76–C73": 1.36}, "stiff_vibrations_per_cm": [1437, 1518, 3028, 3103], "bonded_neighbours_Å": {"C73": "H74 1.09, H75 1.09, F76 1.36, F77 1.36", "F76": "C73 1.36"}, "hirshfeld_charges_e": {"C73": 0.13, "F76": -0.12}, "homo_lumo_gap_eV": {"r²SCAN+rVV10": 8.4, "HSE06-D3(BJ)": 9.16}}, {"state": "the adsorbed complex", "is": "a minimum off the path, the lowest that was found with the gas whole, which may lie at another site", "energy_eV": -0.33, "lengths_Å": {"F76–C73": 1.38, "F76–Ge49": 2.61, "C73–Ge49": 3.38}, "stiff_vibrations_per_cm": [1417, 1499, 3031, 3127], "bonded_neighbours_Å": {"Ge49": "Ge42 2.45, Ge41 2.45, Ge52 2.53", "C73": "H74 1.09, H75 1.09, F77 1.35, F76 1.38", "F76": "C73 1.38"}, "hirshfeld_charges_e": {"Ge49": 0.1, "C73": 0.13, "F76": -0.08}, "gap_eV": {"r²SCAN+rVV10": 0.45, "HSE06-D3(BJ)": 0.79}, "dipole_e_Å": -0.01}, {"state": "the path's start", "is": "a minimum", "energy_eV": -0.29, "lengths_Å": {"F76–C73": 1.39, "Ge49–F76": 2.56}}, {"state": "the saddle", "is": "a saddle", "energy_eV": 0.36, "lengths_Å": {"F76–C73": 1.86, "Ge49–F76": 1.95}, "imaginary_wavenumber_per_cm": 470, "stiff_vibrations_per_cm": [1474, 3104, 3278], "bonded_neighbours_Å": {"Ge49": "F76 1.95, Ge42 2.47, Ge41 2.47, Ge52 2.59", "C73": "H75 1.08, H74 1.08, F77 1.29", "F76": "Ge49 1.95"}, "hirshfeld_charges_e": {"Ge49": 0.12, "C73": 0.15, "F76": -0.17}, "gap_eV": {"r²SCAN+rVV10": 0.49, "HSE06-D3(BJ)": 0.82}, "dipole_e_Å": -0.11}, {"state": "the path's end", "is": "a minimum", "energy_eV": -1.67, "lengths_Å": {"F76–C73": 4.25, "Ge49–F76": 1.78}, "stiff_vibrations_per_cm": [1450, 3021, 3095], "bonded_neighbours_Å": {"Ge49": "F76 1.78, Ge41 2.47, Ge42 2.47, Ge52 2.59", "C73": "H75 1.09, H74 1.09, F77 1.39, Ge54 2.00", "F76": "Ge49 1.78"}, "hirshfeld_charges_e": {"Ge49": 0.14, "C73": -0.04, "F76": -0.27}, "gap_eV": {"r²SCAN+rVV10": 0.44, "HSE06-D3(BJ)": 0.78}, "dipole_e_Å": -0.36, "other_bonds_since_the_reactants": "Ge54–C73 formed"}]}, "structures": {"about": "Positions in Å of the reacting groups and the atoms that hold them, with the vacuum along +z. The minima and saddles are r²SCAN+rVV10's. The slab is periodic in its plane, so two bonded atoms may be printed a cell apart.", "the path's start": "Ge41 4.22 4.08 14.07; Ge42 7.23 7.10 14.08; Ge49 6.36 4.95 14.90; Ge52 8.05 3.25 15.71; Ge54 2.36 8.94 15.68; C73 4.60 6.54 17.30; H74 3.73 6.11 16.80; H75 4.97 7.45 16.83; F76 5.62 5.60 17.26; F77 4.32 6.77 18.60", "the saddle": "Ge41 4.25 4.09 14.06; Ge42 7.22 7.07 14.06; Ge49 6.26 5.06 15.12; Ge52 8.03 3.28 15.78; Ge54 2.41 8.90 15.56; C73 4.24 7.07 16.75; H74 3.56 6.44 16.20; H75 4.90 7.80 16.30; F76 5.56 5.76 16.79; F77 4.06 7.16 18.03", "the path's end": "Ge41 4.27 4.12 14.10; Ge42 7.20 7.04 14.10; Ge49 6.25 5.07 15.24; Ge52 8.04 3.27 15.77; Ge54 2.30 9.01 15.22; C73 2.59 8.58 17.14; H74 3.35 7.79 17.24; H75 2.89 9.47 17.70; F76 5.66 5.66 16.82; F77 1.39 8.10 17.67"}, "run_times": ["search for the step's paths with the learned potential PET-MAD and D3(BJ) (77 atoms): 2,228 s on 16 vCPUs (AMD EPYC).", "starts for a second search with the learned potential PET-MAD and D3(BJ) (77 atoms): 246 s on 8 vCPUs (AMD EPYC).", "searches for saddles and their ends with a learned potential, and not DFT (77 atoms): 131 s on one shared H100.", "r²SCAN+rVV10 relaxation in VASP, with the learned potential PET-MAD choosing the steps, 8 runs (72 to 77 atoms): 406 to 950 s each on 32 vCPUs (AMD EPYC, Intel Xeon).", "r²SCAN+rVV10 single point in VASP, after a rough start in RPBE, 11 runs (72 to 77 atoms): 885 to 2,398 s each on 32 vCPUs (AMD EPYC, Intel Xeon).", "r²SCAN+rVV10 relaxation of a molecule in VASP, with the learned potential PET-MAD choosing the steps (5 atoms): 182 s on 8 vCPUs (AMD EPYC).", "r²SCAN+rVV10 single point of a molecule in VASP, after a rough start in RPBE (5 atoms): 83 s on 8 vCPUs (Intel Xeon).", "r²SCAN+rVV10 search for saddles and their ends in VASP, with the learned potential PET-MAD choosing the steps (77 atoms): 4,930 s on 32 vCPUs (AMD EPYC).", "rev-vdW-DF2 single point in VASP, after a rough start in RPBE, 5 runs (72 to 77 atoms): 913 to 1,363 s each on 16 vCPUs (AMD EPYC).", "RPBE single point in VASP, after a rough start in RPBE, 5 runs (72 to 77 atoms): 332 to 1,170 s each on 16 vCPUs (AMD EPYC).", "HSE06-D3(BJ) single point in VASP, after a rough start in RPBE, 5 runs (72 to 77 atoms): 589 to 4,506 s each on 32 vCPUs (Intel Xeon).", "rev-vdW-DF2 single point of a molecule in VASP, after a rough start in RPBE (5 atoms): 37 s on 8 vCPUs (AMD EPYC).", "RPBE single point of a molecule in VASP, after a rough start in RPBE (5 atoms): 20 s on 8 vCPUs (AMD EPYC).", "HSE06-D3(BJ) single point of a molecule in VASP, after a rough start in RPBE (5 atoms): 31 s on 8 vCPUs (AMD EPYC).", "r²SCAN+rVV10 force constants by finite differences in VASP, 4 runs (72 to 77 atoms): 2,562 to 6,541 s each on 32 vCPUs (AMD EPYC, Intel Xeon).", "r²SCAN+rVV10 force constants by finite differences in VASP (5 atoms): 788 s on 8 vCPUs (AMD EPYC)."]}